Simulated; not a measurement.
{"formula": "Ba4MgSi2N6", "space_group": "Fddd", "property": "point defect", "of": {"defect": "Fe on Mg's site"}, "method": {"name": "r²SCAN supercell at one k-point, searched from several starting structures in PBEsol, corrected for its size, and set against HSE06's band edges", "program": "VASP 6.6.1, with our DFT code for the band edges and the permittivity, and pydefect 0.10.1 for the correction", "known_error": "Twenty-nine levels of Ti to Cu, nearly all in tetrahedral semiconductors, were 0.2 eV from measured ones on average, but both in gaps of over 3.5 eV were 0.8 too high; formation energies were 0.5 eV off for Schottky and Frenkel pairs, nearly all in halides, and a like calculation of neutral oxygen vacancies was 0.8 eV off."}, "notes": ["Charges from +4 to −2 were calculated, in a supercell of 78 atoms whose images lie 11.4 Å apart. There, at one mean-value k-point, away from Γ, VASP relaxed 33 defect structures with PBEsol, and then, with r²SCAN, the best at each charge that the defect held. A relaxation stops, often at its first step in the second functional, once it is predicted to gain under 4 meV more in the first or 8 meV in the second, and that gain is counted. One that runs out of steps may have up to 50 meV left. The size correction (after Kumagai and Oba) uses a static permittivity of 19 to 26 by axis.", "An electron that might trap itself beside it wasn't sought. Only the nearest neighbours are listed, so longer bonds may be left out.", "The remaining notes are on the crystal's structure and ground state.", "The gap in r²SCAN is typically 20 to 30% too narrow, by our tests."], "caution": "Some of these results are doubtful; see the notes after them.", "values": {"stable_charges": null, "transition_levels": null, "formation_energy_with_fermi_level_at_valence_band_top_eV": null, "formation_energy_with_fermi_level_in_mid_gap_eV": null}, "structure": {"origin_choice": 2, "cell": {"a": 7.89, "b": 11.363, "c": 20.414}, "sites": [["Ba", "16g", 0.125, 0.125, 0.2938], ["Ba", "16g", 0.125, 0.125, 0.4749], ["Mg", "8a", 0.125, 0.125, 0.125], ["Si", "16e", 0.4671, 0.125, 0.125], ["N", "16f", 0.125, 0.5099, 0.125], ["N", "32h", 0.0855, 0.3705, 0.4431]], "relaxed_in": "r²SCAN", "starting_structure": "a calculated one from the Materials Project"}, "ground_state": {"method": "r²SCAN", "program": "our DFT code", "energy_above_hull_meV_per_atom": 0, "magnetic_order": "none"}, "notes_on_the_results": {"notes": ["The band edges are HSE06's, by our DFT code, 2.6 eV apart. Aligned by the mean electrostatic potential, HSE06's valence-band top lies 0.51 eV below r²SCAN's, and its conduction-band bottom 0.16 eV above r²SCAN's, whose gap is 1.89 eV with the supercell's settings. Unless it is said below, a deep level stays put while those edges move, so its depth changes by that edge's shift.", "The defect's levels aren't settled, since at a charge of +3 a run didn't finish or didn't settle.", "The study goes on without counting those runs of the defect, so none of the numbers below is settled. As the Fermi level rises through the gap, the defect's charge goes from +1 to 0. (+1/0) lies 1.93 eV above the valence-band top and 0.63 eV below the conduction-band bottom.", "At a charge of 0, with two unpaired electrons and 98% of the atoms' spin on one Fe, it has 4 N at 2.06 Å, where Mg had 4 N at 2.17 Å. At a charge of +1, with three unpaired electrons and 94% of the atoms' spin on one Fe, it has 4 N at 1.99 Å, where Mg had 4 N at 2.17 Å.", "Formation energy, not settled: 0.28 eV with the Fermi level in mid-gap (−1.00 eV at the valence-band top and 0.93 eV at the conduction-band bottom), under the conditions of growth that favour the defect most, with chemical potentials, counted from the elements at 0 K, of 0.00 eV for Fe and −0.52 eV for Mg, in equilibrium with elemental Fe, solid BaSiN₂ from the Materials Project and solid Ba₃FeN₃ from the Materials Project. Where the energy is below zero, the defect would form until it had moved the Fermi level.", "At a charge of 0 the defect can capture a hole from the valence-band top, which frees 1.93 eV. Its luminescence isn't settled, since its levels aren't, so these numbers are only for information. The atoms then move, by 1.7 amu^½ Å in mass-weighted distance, and give 0.48 eV to phonons, so the emission peaks at 1.45 eV. Of that relaxation, 0.23 eV is the correction for the cell's size, mostly for the ions' polarisation beyond it. The motion and its forces are only those within the cell. By the forces that set off that motion, the phonons' mean energy is 61 meV, and so the Huang–Rhys factor is 7.8. That makes the band 0.40 eV wide at half its height in the cold, and 0.44 eV at 300 K. The two states' parabolas cross 1.1 eV up, which is the classical barrier to capture without light. Any error in HSE06's gap passes into these energies.", "At a charge of +4 and +3 at least one starting structure didn't settle, or rearranged the whole cell, and is left out. Where Fe has a partly filled d or f shell, its levels are less sure, since r²SCAN misplaces such a shell. The spin isn't settled, since with four unpaired electrons the charge of 0 lies only about 0.03 eV higher than with two. At a charge of +2 a state with four unpaired electrons lay lowest in PBEsol, but had some of its charge in a band. So the one that was kept, with no unpaired electrons, may be an excited state, and that charge more stable than it seems. At a charge of −2 a state with two unpaired electrons lay lowest in PBEsol, but had some of its charge in a band. So the one that was kept, with no unpaired electrons, may be an excited state, and that charge more stable than it seems."]}, "run_times": {"this_property": ["Our DFT code, r²SCAN single point (26 atoms, 24 k-points): 19 s on 4 vCPUs (AMD EPYC).", "Our DFT code, HSE06 single point with band energies (26 atoms, 24 k-points, bands at 3 k-points): 3.1 min on 16 vCPUs (AMD EPYC).", "Our DFT code, r²SCAN single point with band energies (26 atoms, 63 k-points, bands at 4 k-points): 8 s on 16 vCPUs (AMD EPYC).", "Our DFT code, r²SCAN DFPT Γ-point phonons, permittivity and Born charges with their ground state (26 atoms, 45 k-points, further k-points of its own for the field's response): 74 s on 16 vCPUs (AMD EPYC).", "pydefect, finite-size charge corrections, 39 runs: 2 to 4 s each on 4 vCPUs, summing to 98 s.", "Its runs, timed or not, include those on the perfect crystal, and any on an element, but not those behind its hull of competing phases."]}}